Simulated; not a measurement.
{"formula": "La6RhZn2", "space_group": "P-62m", "property": "orbital make-up of the electronic states", "method": {"name": "r²SCAN, with Löwdin's projections of the states", "program": "our DFT code", "known_error": "In our tests on 61 crystals, our DFT code and VASP agreed within 0.05 eV on a centre and 1 point on a share nine times in ten, but another choice of orbitals often changes a share by 10 to 60% of itself, and typically moves a centre by 0.1 eV, or by 0.3 for an early metal's d and 0.7 for a metal's p."}, "notes": ["Our DFT code projects the states on free atoms' orbitals, made orthogonal by Löwdin's method, and our own script averages over energy, so counts and shares are approximate."], "caution": "The crystal's structure or ground state is in some doubt; see the notes after the results.", "values": {"filled_shells": null, "shares_at_the_fermi_level_percent": null}, "structure": {"cell": {"a": 8.825, "c": 3.887}, "sites": [["La", "3f", 0.4103, 0, 0], ["La", "3g", 0.7568, 0, 0.5], ["Rh", "1a", 0, 0, 0], ["Zn", "2d", "1/3", "2/3", 0.5]], "relaxed_in": "r²SCAN", "starting_structure": "a calculated one from the Alexandria database"}, "ground_state": {"method": "r²SCAN", "program": "our DFT code", "energy_above_hull_meV_per_atom": 47, "magnetic_order": "ferromagnetic", "kind_of_order_is_decided_in_this_method": false}, "notes_on_the_results": {"notes": ["A run for this analysis departs from the ground state's: a moment differs by 0.33 μB. So one of the two isn't converged, or they are in different states. For that reason its figures, which follow, don't count as the crystal's values. Filled states per atom, of the shells that this analysis covers, with their centre, and in brackets their mean energies around the 10% and the 90% mark: La 5d, 2.4 electrons at −1.25 eV (−3.49 to −0.20); La 4f, 0.1 electrons at −1.17 eV (−3.16 to −0.14); Rh 4d, 8.3 electrons at −2.75 eV (−3.14 to −1.98); Zn 3d, 9.9 electrons at −7.05 eV (−7.08 to −7.01). Energies are from the Fermi level, and states are counted down to −12 eV, or −17 for La 5d and Zn 3d. A shell may have gaps between its marks, and a little weight in a distant band can pull either one far out. The d shell of La is wide enough to take in part of its neighbours' states, so its count can be too high. The f shell of La is empty in the free atom, so what is counted in it is mixed in from other states, and depends much on the projection.", "A run for this analysis departs from the ground state's: a moment differs by 0.33 μB. So one of the two isn't converged, or they are in different states. For that reason its figures, which follow, don't count as the crystal's values. States at the Fermi level, per eV and per atom of each element: La 5d 1.177, La 4f 0.113, Rh 4d 0.275 and Zn 3d 0.013. So the states there are 75% La 5d, 7% La 4f, 3% Rh 4d and 14% in other orbitals. The d shell of La is wide enough to take in part of its neighbours' states, so its share can be too high. The f shell of La is empty in the free atom, so its share depends much on the projection. All the states, of both spins, per eV and atom: 1.042 at the Fermi level. Below it they average 1.216 over 0.3 eV and 1.012 over 1.5 eV, and above it 1.141 and 1.227. Within 1.5 eV of the Fermi level, and averaged over about 0.1 eV, that density is highest (1.61) at the upper end of that range. It is lowest (0.68) at the lower end of that range.", "The remaining notes are on the crystal's structure and ground state.", "The magnetic order is undecided, since the lowest states are too close to rank with confidence. DFT often gives a metal weak moments that the real one lacks, so this one's may not be real."]}, "run_times": {"this_property": ["Our DFT code, r²SCAN single point with density of states, 3 runs (9 atoms, 1,377-point k-mesh for the density of states, spin-polarised): from 5.1 min (225 k-points) to 8.0 min (686 k-points) on 16 vCPUs (AMD EPYC), summing to 19 min.", "Our DFT code, r²SCAN single point with density of states (9 atoms, 686 k-points, 1,377-point k-mesh for the density of states, spin-polarised): 8.8 min on 32 vCPUs (AMD EPYC).", "Together these used 9.7 vCPU-hours."]}}